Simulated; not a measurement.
{"formula": "ThCl4", "space_group": "I4_1/amd", "property": "point defect", "of": {"defect": "Ta on Th's site"}, "method": {"name": "HSE06 supercell at one k-point, with the atoms held where r²SCAN+rVV10 left them after a search in PBEsol, and corrected for its size", "program": "VASP 6.6.1, with our DFT code for the band gap and the permittivities, and pydefect 0.10.1 for the correction"}, "notes": ["Charges from +1 to −1 were calculated, in a supercell of 50 atoms whose images lie 11.3 Å apart. There, at one mean-value k-point, away from Γ, VASP relaxed 13 defect structures with PBEsol, and then, with r²SCAN+rVV10, the best at each charge that the defect held. A relaxation stops, often at its first step in the second functional, once it is predicted to gain under 4 meV more in the first or 8 meV in the second, and that gain is counted. One that runs out of steps may have up to 50 meV left. The size correction (after Kumagai and Oba) uses a static permittivity of 6.5 to 11.2 by axis.", "Each charge's spin was chosen at a k-point that splits degenerate levels, and in PBEsol unless another came close there, so a higher one may be the true one. Only the nearest neighbours are listed, so longer bonds may be left out.", "The remaining notes are on the crystal's structure and ground state.", "A real form can lie above another if it is made at high pressure or temperature. DFT can also misrank two forms, as r²SCAN puts rutile above anatase, and hcp Co above bcc.", "The gap of a halide in r²SCAN+rVV10 is typically 25 to 35% too narrow, by our tests.", "With spin–orbit coupling a gap in r²SCAN+rVV10 is usually too narrow, so it needn't be nearer the real one than the gap without."], "caution": "Some of these results are doubtful; see the notes after them.", "values": {"host_band_gap_eV": 5.32, "stable_charges": [1, 0, -1], "transition_levels": [{"charges": "+1/0", "above_valence_band_eV": 2.54, "below_conduction_band_eV": 2.78}, {"charges": "0/-1", "above_valence_band_eV": 3.61, "below_conduction_band_eV": 1.7}]}, "structure": {"origin_choice": 2, "cell": {"a": 8.508, "c": 7.46}, "sites": [["Th", "4a", 0, 0.75, 0.125], ["Cl", "16h", 0, 0.0629, 0.2024]], "relaxed_in": "r²SCAN+rVV10", "starting_structure": "a measured one from the Crystallography Open Database"}, "ground_state": {"method": "r²SCAN+rVV10", "program": "our DFT code", "energy_above_hull_meV_per_atom": 14, "magnetic_order": "none"}, "notes_on_the_results": {"notes": ["VASP then ran HSE06 on three of the defect's structures and on the perfect cell, with the atoms held. Those are the states that were stable in r²SCAN or might become so, with any other spin that lay lowest in PBEsol but that neither of the two could hold, and the hybrid hasn't tested any other charge. The valence-band top is the perfect cell's highest level, moved by r²SCAN's step from its k-point to the true top, and the gap of 5.3 eV is HSE06's by our DFT code. These values leave out spin–orbit coupling, which narrows the ground state's gap by 0.13 eV.", "As the Fermi level rises through the gap, the defect's charge goes from +1 to 0, then −1. (+1/0) lies 2.54 eV above the valence-band top and 2.78 eV below the conduction-band bottom. (0/−1) lies 3.61 eV above the valence-band top and 1.70 eV below the conduction-band bottom.", "Counting from the valence-band top, the study from r²SCAN+rVV10's energies, in the same gap, has (+1/0) at 2.66 eV; (0/−1) at 3.63 eV.", "At a charge of +1, it has 8 Cl at 2.40 to 2.72 Å, where Th had 8 Cl at 2.72 to 2.92 Å. At a charge of 0, with one unpaired electron and 93% of the atoms' spin on one Ta, it has 7 Cl at 2.40 to 2.66 Å, where Th had 8 Cl at 2.72 to 2.92 Å (of which 1 Cl is now 3.89 Å away), and lies 0.4 Å off the site. At a charge of −1, with two unpaired electrons and 94% of the atoms' spin on one Ta, it has 7 Cl at 2.48 to 2.68 Å, where Th had 8 Cl at 2.72 to 2.92 Å (of which 1 Cl is now 3.92 Å away), and lies 0.4 Å off the site.", "Where Ta has a partly filled d or f shell, its levels are less sure, since its structures and spins come from semilocal functionals, and a hybrid too can misplace such a shell. Much of the conduction-band bottom lies on Th, whose 5f levels r²SCAN+rVV10 misplaces, so the defect's levels are less sure than usual.", "HSE06 often makes so wide a gap too narrow, by a few tenths of an eV or, in the widest, by over 2 eV, so levels may lie further from one edge or both than is given, and one just inside the true gap may be missed.", "The remaining notes are on the crystal's structure and ground state.", "The crystal lies 14 meV per atom above another structure of this formula, one from the Materials Project in space group I4_1/a."], "on_the_method": {"known_error": "Twenty donors' levels were 0.13 eV from measured ones on average, but the eight deeper than 0.1 eV were 0.3 off and the worst 1.2."}}, "run_times": {"this_property": ["Our DFT code, r²SCAN single point, 2 runs (10 atoms): 5 s (32 k-points) and 11 s (144 k-points) on 4 vCPUs (AMD EPYC).", "Our DFT code, r²SCAN single point with band energies, 3 runs (10 atoms, 32 k-points): from 6 s (bands at 17 k-points) to 11 s (bands at 18 k-points) on 4 vCPUs (AMD EPYC), summing to 25 s.", "Our DFT code, HSE06 single point with band energies, 2 runs (10 atoms, 3×3×3 k-mesh): 25 s (bands at 1 k-point) and 33 s (bands at 2 k-points) on 16 vCPUs (AMD EPYC).", "Our DFT code, r²SCAN single point with band energies (10 atoms, 4×4×4 k-mesh, bands at 4 k-points): 8 s on 4 vCPUs (AMD EPYC).", "Our DFT code, r²SCAN DFPT Γ-point phonons, permittivity and Born charges with their ground state (10 atoms, 32 k-points, further k-points of its own for the field's response): 18 s on 16 vCPUs (AMD EPYC).", "pydefect, finite-size charge corrections, 14 runs: 2 to 3 s each on 4 vCPUs, summing to 29 s.", "Its runs, timed or not, include those on the perfect crystal, and the semilocal search for the defect's structures."]}}